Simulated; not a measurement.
{"formula": "LiTaO3", "space_group": "R-3c", "property": "band gap under pressure", "method": {"name": "r²SCAN, from cells of slightly less and more volume with the shape and atoms relaxed, at 0 K", "program": "dft", "known_error": "In our tests of r²SCAN on nine mostly stiff crystals without moments, the gap's dE/d ln V was on average 1.0 eV from the measured one and its dE/dP 7 meV per GPa, though a soft crystal's error per GPa can be many times that."}, "notes": ["The slopes leave out spin–orbit coupling, which can change them.", "The remaining notes are on the crystal's structure and ground state.", "In a wide-gap oxide of Ti, V, Nb, Ta, Mo or W, the gap in r²SCAN is typically 0 to 15% below the measured edge of absorption, by our tests."], "caution": "Some of these results are doubtful; see the notes after them.", "structure": {"cell": {"a": 5.181, "c": 13.685}, "sites": [["Li", "6a", 0, 0, 0.25], ["Ta", "6b", 0, 0, 0], ["O", "18e", 0.379, 0, 0.25]], "relaxed_in": "r²SCAN", "starting_structure": "a calculated one from the Open Quantum Materials Database"}, "values": {"gap_slope_with_pressure_meV_per_GPa": null, "gap_slope_with_log_volume_eV": null, "least_direct_gap_slope_with_log_volume_eV": -2.23, "hydrostatic_bulk_modulus_GPa": 165}, "measured": ["Measured on LiTaO3 (R3c): bulk modulus 124.6 GPa (single crystal, 298 K, constant E, Reuss value from measured single-crystal elastic constants).", "Measured on LiTaO3 (R3c): bulk modulus 125.9 GPa (single crystal, 298 K, constant E, Reuss value from measured single-crystal elastic constants).", "Measured on LiTaO3 (trigonal, R3c): bulk modulus 126.36 GPa (298 K, adiabatic, Hill average of single-crystal elastic constants)."], "ground_state": {"method": "r²SCAN", "program": "dft", "energy_above_hull_meV_per_atom": 17, "band_gap_eV": 3.78, "band_gap_with_spin_orbit_eV": 3.69, "magnetic_order": "none"}, "notes_on_the_results": {"notes": ["With 2% less and more volume (steps of 0.02 in ln V), and the shape and atoms relaxed, the pressure changes by +3.49 and −3.13 GPa, which is a bulk modulus of 165 GPa. Each 1% of volume changes a by 0.36% and c by 0.28%.", "The r²SCAN gap changes by +55 meV when squeezed and by −76 meV when stretched. Those make no single slope, as the top of the valence bands moves to another k-point when squeezed. The squeezed side alone gives a dE/d ln V of −2.74 eV and the stretched side −3.80, and neither counts as a result.", "The least direct gap changes by +46 meV when squeezed and by −44 meV when stretched, so its dE/d ln V is −2.23 eV and its dE/dP is 13.5 meV per GPa.", "The remaining notes are on the crystal's structure and ground state.", "The crystal lies 17 meV per atom above another structure of this formula, a measured one (COD 2101846) in space group R3c."]}, "run_times": {"this_property": ["r²SCAN relaxation in a fixed cell, 5 runs (10 atoms, 7×7×7 k-mesh): from 6 s (1 step) to 8 s (3 steps) on 16 vCPUs, summing to 33 s.", "r²SCAN single point with band energies, 3 runs (10 atoms, 108 k-points): from 7 s (bands at 34 k-points) to 7 s (bands at 35 k-points) on 4 vCPUs (AMD EPYC), summing to 21 s.", "Together these used 10 vCPU-minutes."]}}